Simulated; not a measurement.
{"formula": "Nb3WCr8", "space_group": "P3m1", "property": "plasma frequency and Fermi velocity", "method": {"name": "r²SCAN", "program": "The DFT code and BoltzTraP2 26.3.1", "known_error": "In our tests on 28 metals, its plasma frequencies missed the measured ones by 13% in the median and were mostly too high, most of all in the magnets Fe and FeSn, at 1.7 and 2.6 times the measured."}, "notes": ["BoltzTraP2 interpolated the bands from 1352 irreducible k-points. The sums over the Fermi surface are at 300 K, without spin–orbit coupling, averaged over magnetic domains. The plasma frequency is Drude's, unscreened. All electrons are taken to have one mean free path λ, which isn't calculated. Correlations that make electrons heavier are left out.", "These are the figures of the magnetic order that is given, and can change much with that order.", "The remaining notes are on the crystal's structure and ground state.", "r²SCAN puts the magnetic metals Cr, Fe and Co too low in energy beside many of their compounds, so one that has been made can seem unstable, most of all where that element is among its competing phases."], "caution": "The crystal's structure or ground state is in some doubt; see the notes after the results.", "structure": {"cell": {"a": 4.863, "c": 7.98}, "sites": [["Nb", "1a", 0, 0, 0], ["Nb", "1a", 0, 0, 0.3823], ["Nb", "1b", "1/3", "2/3", 0.5055], ["W", "1b", "1/3", "2/3", 0.8858], ["Cr", "1c", "2/3", "1/3", 0.4448], ["Cr", "1c", "2/3", "1/3", 0.9412], ["Cr", "3d", 0.4965, 0.5035, 0.1908], ["Cr", "3d", 0.8367, 0.1633, 0.6957]], "relaxed_in": "r²SCAN", "starting_structure": "a calculated one from the Alexandria database"}, "values": {"plasma_frequency_eV": 1.84, "rms_fermi_velocity_1e5_m_per_s": 1.39, "resistivity_times_mean_free_path_1e-16_ohm_m2": 21.7, "lowest_plasma_frequency_eV": 1.63, "highest_plasma_frequency_eV": 1.94, "resistivity_times_mean_free_path_along_best_axis_1e-16_ohm_m2": 19.8, "resistivity_times_mean_free_path_along_worst_axis_1e-16_ohm_m2": 27.0}, "ground_state": {"method": "r²SCAN", "program": "dft", "energy_above_hull_meV_per_atom": 210, "magnetic_order": "antiferromagnetic", "kind_of_order_is_decided_in_this_method": false}, "notes_on_the_results": {"notes": ["The plasma frequency is 1.94 eV in the ab plane and 1.63 along c, with a root mean square of 1.84. On their own k-mesh, these sums have 0.91 states per eV and atom at the Fermi level.", "The resistivity times λ is 19.8 × 10⁻¹⁶ Ω m² in the ab plane and 27.0 along c, with a harmonic mean of 21.7.", "The remaining notes are on the crystal's structure and ground state.", "The magnetic order is undecided, since the lowest states are too close to rank with confidence. DFT often gives a metal weak moments that the real one lacks, so this one's may not be real."]}, "run_times": {"this_property": ["r²SCAN single point with band energies, 15 runs (24 atoms, 400 k-points, spin-polarised): from 3.2 min (bands at 72 k-points) to 5.6 min (bands at 270 k-points) on 16 vCPUs (AMD EPYC), summing to 67 min.", "BoltzTraP2, band interpolation and Boltzmann transport, 4 runs (24 atoms): from 7 s (34 bands, 72 irreducible k-points) to 16 s (36 bands, 1,352 irreducible k-points) on 4 vCPUs (AMD EPYC), summing to 41 s.", "Together these used 18 vCPU-hours."]}}